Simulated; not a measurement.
{"formula": "Cd2GeTe4", "space_group": "I-4", "property": "relaxed structure and formation energy", "method": {"name": "r²SCAN+rVV10", "program": "dft"}, "notes": ["A learned potential took the relaxation's first steps, and DFT finished it. No distortion of lower symmetry was looked for, except any that an order of spins or orbitals brings, so the crystal may be unstable against one.", "The values with spin–orbit coupling rest on a further run, with no atom moved. All the others leave it out.", "The hull is built from a list of measured and predicted phases of these elements, in the same method. Most of those were relaxed by a learned potential and then loosely by DFT, which in a few left the potential's cell as it was.", "A label such as Cd1 counts that element's sites, in the structure's order.", "The formation energy is relative to hcp Cd, diamond Ge and trigonal Te.", "Our list of phases has no other structure of this formula, so none was compared.", "Without spin–orbit coupling, a narrow gap in r²SCAN+rVV10 of a compound of Sb, Te, Hg or Tl can be too wide as well as too narrow.", "With spin–orbit coupling a gap in r²SCAN+rVV10 is usually too narrow, so it needn't be nearer the real one than the gap without."], "values": {"formation_energy_eV_per_atom": -0.31, "energy_above_hull_meV_per_atom": 5, "cohesive_energy_eV_per_atom": 2.7, "band_gap_eV": 0.9, "gap_is_direct": true, "least_direct_gap_eV": 0.9, "density_g_per_cm3": 5.84, "volume_Å3_per_atom": 32.81, "magnetic_order": "none", "formation_energy_with_spin_orbit_eV_per_atom": -0.304, "band_gap_with_spin_orbit_eV": 0.65, "least_direct_gap_with_spin_orbit_eV": 0.65, "dimensions_of_bonding": 3, "is_polar": false, "nearest_neighbours_Å": {"Ge–Te": 2.61, "Cd–Te": 2.82}, "neighbours": {"Cd1": "4 Te at 2.86 Å [CdTe₄ tetrahedron]", "Cd2": "4 Te at 2.82 Å [CdTe₄ tetrahedron, angles 104 to 120°]", "Ge": "4 Te at 2.61 Å [GeTe₄ tetrahedron, angles 103 to 113°]", "Te": "1 Ge at 2.61 Å and 2 Cd at 2.82 and 2.86 Å"}, "lowest_mixture_of_other_formulas": [{"formula": "CdTe", "space_group": "F-43m", "share_of_atoms": 0.571, "formation_energy_eV_per_atom": -0.517, "structure_is_from": "the Materials Project"}, {"formula": "GeTe", "space_group": "R-3m", "share_of_atoms": 0.286, "formation_energy_eV_per_atom": -0.069, "structure_is_from": "Alexandria"}, {"formula": "Te", "share_of_atoms": 0.143}], "energy_above_that_mixture_meV_per_atom": 5}, "structure": {"cell": {"a": 6.153, "c": 12.134}, "sites": [["Cd", "2a", 0, 0, 0], ["Cd", "2c", 0, 0.5, 0.25], ["Ge", "2b", 0, 0, 0.5], ["Te", "8g", 0.2009, 0.2626, 0.6341]], "relaxed_in": "r²SCAN+rVV10", "before_relaxation": {"source": "a calculated one, made by putting other elements into a structure from the Materials Project or the Crystallography Open Database and relaxing it with the learned potential PET-OMat", "space_group": "I-4", "cell": {"a": 6.259, "c": 12.392}, "sites": [["Cd", "2a", 0, 0, 0], ["Cd", "2c", 0, 0.5, 0.25], ["Ge", "2b", 0, 0, 0.5], ["Te", "8g", 0.202, 0.2609, 0.6333]]}}, "notes_on_the_results": {"notes": ["Through its 4 Te, each Cd shares corners with 4 Cd (Cd–Te–Cd 99°) and 4 Ge. Through its 4 Te, Ge shares corners with 8 Cd.", "The relaxed crystal is itself among the listed phases, one built by analogy with a form of Hg₂GeSe₄.", "No moments survive from a start with parallel spins.", "The band gap is direct, at Γ."], "on_the_method": {"known_error": "On compounds with a large volume per atom in our tests, it missed measured formation enthalpies by 0.06 eV per atom and volumes by 1.7% on average. Its competing phases and elements may have used any of our builds. Put on one zero, their energies agreed within 0.13 meV per atom in nine of ten, but about one magnetic run in fifty ended in another state."}}, "run_times": {"relaxation_and_ground_state": ["The learned potential PET-MAD, first guess at the structure, which DFT may not use (7 atoms): 7 s on 4 vCPUs (AMD EPYC).", "r²SCAN+rVV10 single point, 3 runs (7 atoms): from 20 s (36 k-points, spin-polarised) to 20 s (4×4×4 k-mesh) on 4 vCPUs (Intel Xeon), summing to 60 s.", "r²SCAN+rVV10 single point (7 atoms, 200 k-points): 2 s on one H100 GPU.", "r²SCAN+rVV10 relaxation (7 atoms, 75 k-points, 6 steps): 36 s on 4 vCPUs (Intel Xeon Platinum 8124M).", "r²SCAN+rVV10 single point with band energies, 2 runs (7 atoms, 5×5×5 k-mesh): 11 s (bands at 3 k-points) and 23 s (bands at 87 k-points) on 4 vCPUs.", "r²SCAN+rVV10+SOC single point with band energies (7 atoms, 4×4×4 k-mesh, bands at 8 k-points): 33 s on 4 vCPUs (Intel Xeon Platinum 8259CL).", "r²SCAN+rVV10+SOC single point with band energies (7 atoms, 4×4×4 k-mesh, with a search for the band edges over many further k-points): 15 s on 16 vCPUs (AMD EPYC).", "Together these used 15 vCPU-minutes and 2 s of an H100."]}}